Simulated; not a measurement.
{"step": "Ru(chd)(CO)* → Ru(CO)* + chd*", "abbreviations": {"chd": "1,3-cyclohexadiene, C6H8"}, "face": "RuAl(100)", "about": "Part of a network of reactions for the thermal atomic layer deposition of RuAl on itself. The slab was cut from the crystal at rev-vdW-DF2's lattice (a = 2.993 Å), and is 8.8 Å thick, with its lowest 57% of atoms held and Al outermost. In rev-vdW-DF2 it had the lowest surface energy of 8 endings of 5 low-index faces that aren't polar, each in its smallest cell, at chemical potentials midway between those of the film's equilibria with its two neighbouring solids. In rev-vdW-DF2's tests of this slab with Cl, CO and an adatom, a finer k-mesh than the energies' moved an energy of adsorption by up to 0.02 eV (0.9%), a wider cell (where the site was the same) by 0.02 eV (0.9%), and more held layers by 0.02 eV (1.2%), where the percentages are of those energies' mean size.", "method": "Plane-wave PAW DFT in our DFT code. rev-vdW-DF2 made the structures and vibrations, from starts that learned potentials proposed, and r²SCAN+rVV10, optB88-vdW and RPBE are single points on those structures. optB88-vdW is close kin to rev-vdW-DF2, so their agreement shows little, and RPBE has no dispersion, so it binds large fragments too weakly. A star marks what is adsorbed. Each fragment is alone in its cell on a clean face, where a film that grows is crowded and rough. Energies are electronic, with no zero-point energy unless they say so. The slab is Al48Ru36, with its lowest 48 atoms held, in a cell of 1.07 nm² by 27.5 Å, with a dipole correction. Its k-mesh is 2×2 shifted for structures and 3×3 for energies, which are extrapolated from a Gaussian smearing of 0.2 eV. Each energy had a search for lower electronic states. rev-vdW-DF2's also tested for a magnet, and the other methods have spin only where it found one. Wavenumbers are with the slab held still, so by the reduced mass the stretch of a bond to one of its atoms is too low, by up to about half where that atom is much the lighter. Reactants and products are each at their lowest found, and apart, from runs that aren't among those timed here. Atoms count as bonded within 1.22 times the sum of their covalent radii plus 0.1 Å, and hollows of different stacking aren't told apart.", "search": "The learned potential PET-MAD began 32 scans, and refined the lowest, which it also tried at 24 other places. Another learned potential climbed from 32 copies of the lowest tops. DFT tried 4 of the lowest paths, and a lower one may exist. Moves between sites and conformers are taken to be faster than the step. One calculator jumped between all these structures, which is the likely cause of any warning on its trajectory's energy.", "known_errors": ["Against 15 barriers of small molecules on Ru, Rh, Ir and NiAl, derived from measurements (three are those of functionals that match molecular beams, one of them RPBE), the mean absolute error was 0.41 eV (46% of the mean size) in rev-vdW-DF2, 0.50 (55%) in r²SCAN+rVV10, 0.35 (39%) in optB88-vdW and 0.16 (18%) in RPBE. On average rev-vdW-DF2 put the 7 from the gas 0.56 eV (77%) too low, the 5 splittings on the surface 0.29 eV (31%) too low and the 3 recombinations 0.28 eV (22%) too high. In rev-vdW-DF2, 29 differences between them of over 0.2 eV (0.87 on average) were 58% off, and 86% had the right sign. So rev-vdW-DF2 missed our pass mark (0.2 eV and 25%, with differences under 50% off and 85% right in sign). RPBE met it. Trends between faces are barely tested. No measured case had a halogen, a precursor or a large ligand, or was on Mo or a silicide.", "In all 26 whole reactions that were checked against tabulated enthalpies (of metal halides, carbonyls and RuO₄), all four methods put the way from the gaseous precursor to the film too far uphill, by a mean 1.6 to 1.9 eV a molecule (47% to 57% of the mean size). Their spread doesn't show this error, and how it's shared among the steps is unknown.", "A random 162 steps were searched again on PET-MAD alone, about three times as hard and from another seed. In rev-vdW-DF2 its top was over 0.1 eV lower (about 14% of a typical barrier) in 24, and that much higher in 11. Only 10 of the lower ones were converged saddles that lead to the products, and those were at most 0.5 eV lower.", "As a test of the program alone, VASP made r²SCAN+rVV10 single points on the same structures for 1099 steps of smaller fragments without spin. Its barriers differed from our DFT code's by a mean 0.004 eV (0.6% of their mean size), and by at most 0.03."], "outcome": "On the lowest proposed path DFT couldn't converge this step's saddle, so the barrier is only an estimate, which may be too high or too low. The top is no stationary point: DFT relaxed it with its reacting coordinates held where PET-MAD's path was highest, and with springs on any other bond within the adsorbate that was about to part. Its distances from the slab were held too, as a first relaxation slid away from that point or was otherwise unsound. ", "reaction_energy_eV": {"rev-vdW-DF2": 0.67, "r²SCAN+rVV10": 1.11, "optB88-vdW": 0.46, "RPBE": 0.43, "range": "0.68 eV, 102% of their mean size (0.65 eV without RPBE)", "signs": "agree"}, "in_rev-vdW-DF2": {"apart": {"Ru(chd)(CO)*": "Ru to 4 Al and 1 Ru", "Ru(CO)*": "Ru to 4 Al and 1 Ru", "chd*": "C to 1 Al (×3)"}, "at_the_top": {"bonds_to_the_slab_Å": {"Ru1–Al(s)": [2.42, 2.47, 2.5, 2.57], "Ru1–Ru(s)": [2.95], "C14–Al(s)": [2.21]}, "own_bonds_Å": {"C2–C4": 1.42, "C4–C6": 1.37, "C6–C8": 1.5, "C8–C11": 1.53, "C2–C14": 1.41, "C11–C14": 1.52, "Ru1–C16": 1.89, "C16–O17": 1.17}, "bader_charge_e": -2.31, "bader_charges_e": {"Ru1": -1.53, "C2": -0.07, "C4": -0.01, "C6": -0.04, "C8": 0.03, "C11": 0.06, "C14": -0.41, "C16": 0.78, "O17": -1.14}, "work_function_eV": {"clean": 3.36, "with_it": 4.14}, "d_band_centre_of_the_bonded_atoms_when_clean_eV": -1.24, "largest_move_of_a_slab_atom_Å": 0.24, "wavenumbers_cm-1": "13i 30 35 67 75 80 121 129 134 156 181 214 295 390 398 477 482 489 544 637 721 756 819 850 901 929 956 982 985 1061 1111 1125 1150 1208 1279 1304 1335 1392 1396 1408 1439 1537 1884 2797 2839 2899 2950 2963 3039 3090 3115", "structure_Å": "Ru1 0.00 0.00 1.53; C2 2.89 3.35 2.84; H3 2.48 4.36 2.70; C4 2.08 2.36 3.46; H5 1.07 2.61 3.77; C6 2.56 1.09 3.66; H7 1.94 0.34 4.14; C8 3.94 0.69 3.22; H9 3.85 0.13 2.26; H10 4.36 -0.03 3.93; C11 4.88 1.88 3.05; H12 5.26 2.19 4.04; H13 5.79 1.57 2.48; C14 4.21 3.08 2.41; H15 4.85 3.96 2.31; C16 -0.51 -0.02 3.35; O17 -0.83 0.01 4.47; Ru(s) 0.10 0.00 -1.42; Al(s) -0.31 2.01 0.12; Al(s) 2.09 0.40 0.09; Al(s) -1.92 -0.41 0.13; Al(s) 0.48 -2.01 0.12; Al(s) 3.84 2.89 0.24"}}, "run_times": ["a search for a fragment's poses with the learned potential PET-MAD (101 atoms): 910 s on 16 vCPUs (AMD EPYC).", "a search for a step's saddles with the learned potential PET-MAD (101 atoms): 2,216 s on 16 vCPUs (AMD EPYC).", "rev-vdW-DF2 search for a saddle and its ends in our DFT code, with the learned potential PET-MAD choosing the steps, 2 runs (101 atoms): 1,621 to 2,954 s each on 16 vCPUs (AMD EPYC).", "rev-vdW-DF2 relaxation of a slab in our DFT code (84 atoms): 28 s on 16 vCPUs (AMD EPYC).", "rev-vdW-DF2 single point on a slab in our DFT code, with a search for lower electronic states, 3 runs (84 to 101 atoms): 16 to 509 s each on 16 vCPUs (AMD EPYC).", "r²SCAN+rVV10 single point on a slab in our DFT code, with a search for lower electronic states, 2 runs (84 to 101 atoms): 105 to 210 s each on 16 vCPUs (AMD EPYC).", "optB88-vdW single point on a slab in our DFT code, with a search for lower electronic states, 2 runs (84 to 101 atoms): 30 to 56 s each on 16 vCPUs (AMD EPYC).", "RPBE single point on a slab in our DFT code, with a search for lower electronic states, 2 runs (84 to 101 atoms): 25 to 62 s each on 16 vCPUs (AMD EPYC).", "searches for saddles and their ends with a learned potential, and not DFT (101 atoms): 25 s on one shared H100.", "rev-vdW-DF2 relaxation of a held top in our DFT code, with the learned potential PET-MAD choosing the steps, 2 runs (101 atoms): 97 to 100 s each on 16 vCPUs (AMD EPYC).", "rev-vdW-DF2 force constants of an adsorbate by finite differences in our DFT code, 3 runs (101 atoms): 542 to 768 s each on 16 vCPUs (AMD EPYC)."]}